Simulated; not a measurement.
{"formula": "Ba3Rh2H12", "space_group": "P-3m1", "property": "electric field gradients and quadrupole couplings", "method": {"name": "r²SCAN", "program": "dft", "known_error": "In our tests on 74 crystals, 83 quadrupole couplings of various elements lay typically 10% from the measured ones, and within 25% four times in five, though small ones can be far off."}, "notes": ["The gradients are for atoms at rest. Vzz is the tensor's principal value of largest size. A coupling is the size of eQVzz/h, for the isotope's tabulated quadrupole moment Q (Stone, IAEA, INDC(NDS)-0833, 2021). A site's number counts its element's sites in the structure's order.", "Our tests had no ²H.", "The remaining notes are on the crystal's structure and ground state.", "The gap in r²SCAN is typically 20 to 30% too narrow, by our tests."], "values": {"sites": {"Ba1": {"Vzz_1e21_V_per_m2": 4.96, "asymmetry": 0.0, "Vzz_axis": "along c", "isotope": "137Ba", "quadrupole_coupling_size_MHz": 28.3, "highest_NQR_line_MHz": 14.2}, "Ba2": {"Vzz_1e21_V_per_m2": 5.47, "asymmetry": 0.0, "Vzz_axis": "along c", "isotope": "137Ba", "quadrupole_coupling_size_MHz": 31.2, "highest_NQR_line_MHz": 15.6}, "Rh": {"Vzz_1e21_V_per_m2": -0.57, "asymmetry": 0.0}, "H1": {"Vzz_1e21_V_per_m2": 0.93, "asymmetry": 0.23, "isotope": "2H", "quadrupole_coupling_size_MHz": 0.064, "highest_NQR_line_MHz": 0.052}, "H2": {"Vzz_1e21_V_per_m2": 1.07, "asymmetry": 0.01, "isotope": "2H", "quadrupole_coupling_size_MHz": 0.074, "highest_NQR_line_MHz": 0.056}}}, "structure": {"cell": {"a": 5.466, "c": 8.887}, "sites": [["Ba", "1a", 0, 0, 0], ["Ba", "2d", "1/3", "2/3", 0.3598], ["Rh", "2d", "1/3", "2/3", 0.7593], ["H", "6i", 0.1872, 0.8128, 0.6528], ["H", "6i", 0.4723, 0.5277, 0.8703]], "relaxed_in": "r²SCAN", "starting_structure": "a guess, made by putting other elements into another crystal's structure, and relaxing or resizing it with learned potentials"}, "ground_state": {"method": "r²SCAN", "program": "dft", "energy_above_hull_meV_per_atom": 0, "magnetic_order": "none"}, "run_times": {"this_property": ["r²SCAN single point with electric field gradients (17 atoms, 240 k-points): 10 s on 4 vCPUs (AMD EPYC)."]}}